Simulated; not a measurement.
{"formula": "CsRbPdSe2", "space_group": "Imm2", "property": "effective masses", "method": {"name": "r²SCAN+rVV10 without spin–orbit coupling or phonons, as the bare bands' conductivity masses, averaged over each edge's carriers at 300 K", "program": "The DFT code and BoltzTraP2 26.3.1", "known_error": "In our tests against HSE06 with spin–orbit coupling, r²SCAN's mean masses were 8% off for the electrons of 12 semiconductors and 13% off for the holes of nine, which were mostly too light."}, "notes": ["A carrier's mass is the harmonic mean over directions.", "The distance to the next band is the least at one k-point, among the states within 0.1 eV of the edge.", "Coordinates of k are in the reciprocal axes of the conventional cell."], "caution": "The crystal's structure or ground state is in some doubt; see the notes after the results.", "structure": {"cell": {"a": 3.815, "b": 7.721, "c": 10.326}, "sites": [["Cs", "2a", 0, 0, 0], ["Rb", "2a", 0, 0, 0.3875], ["Pd", "2b", 0, 0.5, 0.192], ["Se", "4d", 0, 0.2098, 0.6915]], "relaxed_in": "r²SCAN+rVV10", "starting_structure": "a calculated one from the Open Quantum Materials Database"}, "values": {"electron_mass_mₑ": 0.95, "electron_masses_by_direction_mₑ": {"along a": 0.58, "along b": 0.78, "along c": 6.4}, "electron_density_of_states_mass_mₑ": 3.0, "effective_density_of_conduction_states_at_300_K_per_cm3": 1.3e+20, "conduction_bottom_at": "near k = (0.28, 0.49, 0.01)", "distance_to_the_next_conduction_band_eV": 2.27, "hole_mass_mₑ": 1.3, "hole_masses_by_direction_mₑ": {"along b": 0.95, "along a": 1.1, "along c": 3.2}, "hole_density_of_states_mass_mₑ": 1.4, "effective_density_of_valence_states_at_300_K_per_cm3": 4.4e+19, "valence_top_at": "Γ", "distance_to_the_next_valence_band_eV": 0.36}, "ground_state": {"method": "r²SCAN+rVV10", "program": "dft", "energy_above_hull_meV_per_atom": 8, "magnetic_order": "none"}, "notes_on_the_results": {"notes": ["The remaining notes are on the crystal's structure and ground state.", "At its size, the gap in r²SCAN+rVV10 is typically 20 to 40% too narrow, by our tests, and can be under half the real one."]}, "run_times": {"this_property": ["r²SCAN+rVV10 single point with band energies, 2 runs (5 atoms, 72 k-points): 6 s (bands at 1 k-point) and 19 s (bands at 77 k-points) on 4 vCPUs (Intel Xeon).", "r²SCAN+rVV10 single point with band energies, 4 runs (5 atoms, 72 k-points): from 8 s (bands at 284 k-points) to 13 s (bands at 320 k-points) on 16 vCPUs, summing to 40 s.", "BoltzTraP2, band interpolation and Boltzmann transport (5 atoms, 3 bands, 576 irreducible k-points): 5 s on 4 vCPUs (Intel Xeon).", "Together these used 13 vCPU-minutes."]}}